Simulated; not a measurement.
{"formula": "MoSe2", "space_group": "P6_3/mmc", "property": "point defect", "of": {"defect": "Br on Se's site"}, "method": {"name": "HSE06 supercell at one k-point, with the atoms relaxed from where r²SCAN+rVV10 left them after a search in PBEsol, and corrected for its size, with r²SCAN+rVV10's changes of energy in a larger supercell of 114 atoms", "program": "VASP 6.6.1, with our DFT code for the band gap and the permittivities, and pydefect 0.10.1 for the correction", "known_error": "Twenty donors' levels were 0.13 eV from measured ones on average, but the eight deeper than 0.1 eV were 0.3 off and the worst 1.2; those tests had no larger supercell and no relaxation in the hybrid."}, "notes": ["Charges from +1 to −1 were calculated, in a supercell of 54 atoms whose images lie 9.9 Å apart. There, at one mean-value k-point, away from Γ, VASP relaxed eight defect structures with PBEsol, and then, with r²SCAN+rVV10, the best at each charge that the defect held. A relaxation stops, often at its first step in the second functional, once it is predicted to gain under 4 meV more in the first or 8 meV in the second, and that gain is counted. One that runs out of steps may have up to 50 meV left. The size correction (after Kumagai and Oba) uses a static permittivity of 6.8 to 16.4 by axis.", "Each charge's spin was chosen in PBEsol, at a k-point that splits degenerate levels, so a higher one may be the true one. Only the nearest neighbours are listed, so longer bonds may be left out."], "caution": "Some of these results are doubtful; see the notes after them.", "structure": {"cell": {"a": 3.305, "c": 13.092}, "sites": [["Mo", "2c", "1/3", "2/3", 0.25], ["Se", "4f", "1/3", "2/3", 0.6234]], "relaxed_in": "r²SCAN+rVV10", "starting_structure": "a calculated one from the Materials Project"}, "values": {"host_band_gap_eV": 1.41, "stable_charges": [1, 0, -1], "transition_levels": [{"charges": "+1/0", "above_valence_band_eV": 0.96, "below_conduction_band_eV": 0.45}, {"charges": "0/-1", "above_valence_band_eV": 1.4, "below_conduction_band_eV": 0.02}], "capture_of_a_carrier": {"charge_before": 0, "captures": "hole", "zero_phonon_line_eV": 0.96, "relaxation_energy_eV": 0.15, "mean_phonon_energy_meV": 27, "huang_rhys_factor": 5.5, "classical_barrier_to_nonradiative_capture_eV": 1.15, "emission_peak_if_radiative_eV": 0.82, "emission_width_at_300_K_eV": 0.21}}, "ground_state": {"method": "r²SCAN+rVV10", "program": "our DFT code", "energy_above_hull_meV_per_atom": 0, "magnetic_order": "none"}, "notes_on_the_results": {"notes": ["VASP then relaxed the perfect cell and four of the defect's structures in HSE06, on the same lattice but without dispersion forces. The perfect cell's atoms moved by up to 0.02 Å, which gained 0.18 eV, and the defect's structures were given the same moves beforehand. The valence-band top is the perfect cell's highest level, moved by r²SCAN's step from its k-point to the true top. The gap of 1.41 eV is HSE06's by our DFT code on r²SCAN's structure, plus the 0.02 eV by which relaxing widened it at the cell's k-point.", "With r²SCAN+rVV10, VASP also relaxed the states that are stable or nearly so in a larger supercell, of 114 atoms whose images lie 14.4 Å apart, and corrected them likewise. That changed their energies by −0.06 eV at +1, −0.01 eV at 0 and −0.04 eV at −1. HSE06 wasn't run in that cell, and its energies at those charges are given the same changes.", "As the Fermi level rises through the gap, the defect's charge goes from +1 to 0, then −1. (+1/0) lies 0.96 eV above the valence-band top and 0.45 eV below the conduction-band bottom. (0/−1) lies 1.40 eV above the valence-band top and 0.02 eV below the conduction-band bottom.", "Counting from the valence-band top, the study from r²SCAN+rVV10's energies, in HSE06's gap of 1.39 eV on r²SCAN's structure, has (+1/0) at 1.03 eV; (0/−1) at 1.32 eV.", "At a charge of +1, it has 3 Mo at 2.55 Å, where Se had 3 Mo at 2.51 Å. At a charge of 0, with one unpaired electron and 73% of the atoms' spin on two Mo, it has 3 Mo at 2.58 to 2.71 Å, where Se had 3 Mo at 2.51 Å. At a charge of −1, with two unpaired electrons and 77% of the atoms' spin on three Mo, it has 3 Mo at 2.66 to 2.72 Å, where Se had 3 Mo at 2.51 Å.", "The defect's own relaxation in HSE06 gained 0.00 eV at +1, 0.01 eV at 0 and 0.02 eV at −1.", "At a charge of 0 the defect can capture a hole from the valence-band top, which frees 0.96 eV. The atoms then move, by 1.6 amu^½ Å in mass-weighted distance, and give 0.15 eV to phonons, so the emission peaks at 0.82 eV. By the forces that set off that motion, the phonons' mean energy is 27 meV, and so the Huang–Rhys factor is 5.5. That makes the band 0.15 eV wide at half its height in the cold, and 0.21 eV at 300 K. The two states' parabolas cross 1.1 eV up, which is the classical barrier to capture without light. Any error in HSE06's gap passes into these energies. Stiff modes rule the phonons' mean energy, so the Huang–Rhys factor is a lower bound. In our one test, HSE06 put the emission of C in GaN 0.6 eV too low.", "The level (0/−1) lies so near the conduction-band bottom that the charge −1 may not be stable.", "The remaining notes are on the crystal's structure and ground state.", "At its size, the gap in r²SCAN+rVV10 is typically 20 to 40% too narrow, by our tests, and can be under half the real one."]}, "run_times": {"this_property": ["Our DFT code, r²SCAN single point, 2 runs (6 atoms): 9 s (98 k-points) and 13 s (363 k-points) on 4 vCPUs (Intel Xeon).", "Our DFT code, r²SCAN single point with band energies, 3 runs (6 atoms): from 6 s (243 k-points, bands at 4 k-points) to 12 s (98 k-points, bands at 18 k-points) on 4 vCPUs, summing to 26 s.", "Our DFT code, HSE06 single point with band energies (6 atoms, 128 k-points, bands at 3 k-points): 28 s on 16 vCPUs (AMD EPYC).", "Our DFT code, r²SCAN DFPT Γ-point phonons, permittivity and Born charges with their ground state (6 atoms, 300 k-points, 300-point k-mesh for the density and further k-points of its own for the field's response): 25 s on 16 vCPUs (AMD EPYC).", "pydefect, finite-size charge corrections, 21 runs: 2 to 4 s each on 4 vCPUs, summing to 55 s.", "Its runs, timed or not, include those on the perfect crystal, and the semilocal search for the defect's structures."]}}